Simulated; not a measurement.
{"formula": "CsK5I6", "space_group": "C2/m", "property": "band gap", "method": {"name": "HSE06, without phonons or spin–orbit coupling, but for the values that name the coupling", "program": "dft"}, "notes": ["The change that spin–orbit coupling makes to the gap is from HSE06 made self-consistent with it."], "structure": {"cell": {"a": 8.737, "b": 15.12, "c": 8.725, "beta": 109.57}, "sites": [["Cs", "2a", 0, 0, 0], ["K", "2d", 0, 0.5, 0.5], ["K", "4g", 0, 0.332, 0], ["K", "4h", 0, 0.1619, 0.5], ["I", "4i", 0.2633, 0, 0.7426], ["I", "8j", 0.2385, 0.3255, 0.7406]], "relaxed_in": "r²SCAN+rVV10", "starting_structure": "a calculated one from the Alexandria database"}, "values": {"band_gap_eV": 4.96, "gap_type": "direct", "valence_top_at": "Γ", "conduction_bottom_at": "Γ", "least_direct_gap_eV": 4.96, "band_gap_with_spin_orbit_eV": 4.62, "least_direct_gap_with_spin_orbit_eV": 4.62}, "ground_state": {"method": "r²SCAN+rVV10", "program": "dft", "energy_above_hull_meV_per_atom": 16, "band_gap_eV": 4.48, "band_gap_with_spin_orbit_eV": 4.18, "magnetic_order": "none"}, "notes_on_the_results": {"on_the_method": {"known_error": "In our tests on ten ionic halides to which it gave 4 to 6 eV, HSE06 was 1.1 to 2.6 eV narrower than the measured band gap."}}, "run_times": {"this_property": ["HSE06 single point with band energies (12 atoms, 12 k-points, bands at 4 k-points): 15 s on 16 vCPUs (AMD EPYC).", "HSE06 single point (12 atoms, 8 k-points): 9 s on 16 vCPUs (AMD EPYC).", "HSE06+SOC single point (12 atoms, 8 k-points): 42 s on 16 vCPUs (AMD EPYC).", "Together these used 18 vCPU-minutes."]}}